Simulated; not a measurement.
{"formula": "NiIr6Ga5", "space_group": "Immm", "property": "Mössbauer parameters", "of": {"nucleus": "193Ir"}, "method": {"name": "r²SCAN", "program": "dft", "known_error": "These runs use the DFT code's usual PAW data, as the ground state did."}, "notes": ["The hyperfine field rests on the calculated magnetic order, leaves out its orbital and dipolar parts, which can be as large, and isn't given as a value. It has hardly been tested at this nucleus, and may be several times off.", "Spin–orbit coupling is left out, which can move the gradients at and beside Ir. In our tests it moved some heavy elements' by next to nothing, and Bi's in Bi₂Se₃ by over half.", "The gradients are those of the magnetic state, whose order, uneven filling of the orbitals or slight distortion can give a site a gradient or an asymmetry that the structure's symmetry forbids.", "The remaining notes are on the crystal's structure and ground state.", "r²SCAN can give a metal moments that are too large, or that the real one lacks, and can choose the wrong order."], "values": {"sites": {"Ir1": {"isomer_shift_mm_per_s": -1.09, "quadrupole_splitting_mm_per_s": -0.51, "Vzz_1e21_V_per_m2": -3.2, "asymmetry": 0.4, "Vzz_axis": "along a", "contact_hyperfine_field_T": null}, "Ir2": {"isomer_shift_mm_per_s": -1.19, "quadrupole_splitting_mm_per_s": -0.54, "Vzz_1e21_V_per_m2": -3.52, "asymmetry": 0.01, "Vzz_axis": "along its bonds to Ga and Ni", "contact_hyperfine_field_T": null}}, "mean_isomer_shift_mm_per_s": -1.16}, "structure": {"cell": {"a": 4.255, "b": 6.013, "c": 12.765}, "sites": [["Ni", "2a", 0, 0, 0], ["Ir", "4h", 0, 0.2485, 0.5], ["Ir", "8l", 0, 0.252, 0.1676], ["Ga", "2d", 0.5, 0, 0.5], ["Ga", "4i", 0, 0, 0.3328], ["Ga", "4j", 0.5, 0, 0.1625]], "relaxed_in": "r²SCAN", "starting_structure": "a calculated one from the Alexandria database"}, "ground_state": {"method": "r²SCAN", "program": "dft", "energy_above_hull_meV_per_atom": 0, "magnetic_order": "ferromagnetic"}, "notes_on_the_results": {"notes": ["The parameters are for atoms at rest. Velocities are for the γ ray of 73 keV. The splitting has the sign of eQVzz, for the ground level's tabulated quadrupole moment Q of +751 mb (Stone, IAEA, INDC(NDS)-0833, 2021). A site's number counts its element's sites in the structure's order.", "At Ir1 the calculation gives a contact hyperfine field of −26.7 T, counted as positive along the crystal's net spin moment.", "At Ir2 the calculation gives a contact hyperfine field of −7.1 T, counted as positive along the crystal's net spin moment.", "By Löwdin's projections in the DFT code, Ir1's d orbitals hold 8.14 electrons, and dxy + dx²−y² − (dxz + dyz)/2 − dz² is −0.01, with z along the axis of Vzz; Ir2's d orbitals hold 8.15 electrons, and dxy + dx²−y² − (dxz + dyz)/2 − dz² is −0.01, with z along the axis of Vzz. These counts move charge from anions to cations, so they compare only between sites with like neighbours, and to about 0.03 electron. A positive imbalance makes Vzz more positive, but uneven p orbitals, which aren't counted, often outweigh it.", "The isomer shift is against Ir metal, from the density at the nucleus by a straight line that is fitted to the measured shifts of 7 sites. So few sites make the known error itself unsure, and five of them are complex ions, which we calculated in salts of our own choice."]}, "run_times": {"this_property": ["r²SCAN single point with electric field gradients (12 atoms, 1,125 k-points, spin-polarised): 2.3 min on 16 vCPUs (Intel Xeon).", "r²SCAN single point with electric field gradients on a coarser k-mesh as a check (12 atoms, 540 k-points, spin-polarised): 2.4 min on 4 vCPUs (Intel Xeon).", "r²SCAN single point (12 atoms, 576 k-points, spin-polarised): 60 s on 16 vCPUs (AMD EPYC).", "Together these used 63 vCPU-minutes."]}}